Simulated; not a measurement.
{"formula": "HfO2", "space_group": "P2_12_12", "property": "refractive index and optical absorption", "method": {"name": "r²SCAN by independent particles, moved to HSE06's gap, without excitons, local fields, phonons or spin–orbit coupling", "program": "dft", "known_error": "In our tests on 54 crystals with direct gaps over 1.2 eV, it missed the refractive index measured below the gap by 3% on average, while Abbe numbers were about a quarter too high, and absorption near the edge was often only half the measured."}, "notes": ["Coordinates of k are in the reciprocal axes of the conventional cell.", "The remaining notes are on the crystal's structure and ground state.", "The gap in r²SCAN is typically 20 to 30% too narrow, by our tests."], "values": {"refractive_index_at_long_wavelengths": 2.13, "electronic_permittivity": 4.53, "refractive_index_at_589_nm": 2.16, "refractive_index_at_589_nm_by_polarisation": {"along a": 2.1, "along b": 2.19, "along c": 2.2}, "birefringence_at_long_wavelengths": 0.097, "birefringence_at_589_nm": 0.101, "abbe_number": 49, "onset_of_direct_absorption_at_1_per_μm_eV": 6.0, "onset_above_band_gap_eV": 0.23, "onset_of_direct_absorption_at_10_per_μm_eV": 6.69, "direct_absorption_at_589_nm_per_μm": 0, "efficiency_of_an_ideal_solar_cell_0.5_μm_thick_by_direct_absorption_percent": 0.0}, "measured": ["Measured on HfO2 (phase not stated): electronic permittivity 4 (refractive index squared).", "Measured on HfO2 (phase not stated): electronic permittivity 4 (from refractive index squared).", "Measured on HfO2 (phase not stated): refractive index 1.95 (infrared).", "Measured on HfO2 (phase not stated): refractive index 2.08 (at 480 nm).", "Measured on HfO2 (phase not stated): refractive index 2.08 (at 600 nm, 298 K).", "Measured on HfO2 (phase not stated): refractive index 2.122 (at 589 nm)."], "structure": {"cell": {"a": 5.007, "b": 5.251, "c": 4.959}, "sites": [["Hf", "4c", 0.2344, 0.2181, 0.2282], ["O", "2a", 0, 0, 0.9341], ["O", "2b", 0, 0.5, 0.0326], ["O", "4c", 0.2175, 0.8553, 0.3987]], "relaxed_in": "r²SCAN", "starting_structure": "a calculated one from the Materials Project"}, "ground_state": {"method": "r²SCAN", "program": "dft", "energy_above_hull_meV_per_atom": 81, "magnetic_order": "none"}, "notes_on_the_results": {"notes": ["Every transition is moved up by 1.12 eV, which makes the least direct gap 5.84 eV, as in HSE06. The band gap in HSE06 is 5.77 eV, and without phonons nothing is absorbed between the two.", "The transition across r²SCAN's least direct gap, at the zone-boundary point k = (0, 0, 0.5), is forbidden or nearly so: its Kane energy 2|p|²/m is under 0.01 eV. The first transition at that point whose mean Kane energy is 1 eV or more lies 1.14 eV higher.", "Some polarisation reaches 1 per μm at 5.98 eV, and at 6.31 eV all of them do, a spread of 0.33 eV. By axis, it is first reached at 5.98 eV along a, 6.01 eV along b and 6.31 eV along c.", "Up to 13 eV, the mean ε₂, smoothed by 0.1 eV, has a peak of 7.3 at 8.7 eV.", "The onsets share the error of HSE06's gap. In our tests on crystals other than halides to which it gave 4 to 6 eV, HSE06 missed 14 measured band gaps by 0.4 eV on average, nearly always too narrow, and 28 edges of absorption by as much, either way.", "The remaining notes are on the crystal's structure and ground state.", "The crystal lies 81 meV per atom above another structure of this formula, a measured one (COD 1528988) in space group P2_1/c."]}, "run_times": {"this_property": ["HSE06 single point with band energies (12 atoms, 36 k-points, bands at 5 k-points): 12 s on 16 vCPUs (AMD EPYC).", "r²SCAN single point with independent-particle optics (12 atoms, 128 k-points, 128 bands, k·p interpolation between the k-points): 66 s on 4 vCPUs (AMD EPYC).", "r²SCAN single point with independent-particle optics (12 atoms, 128 k-points, 1 k-point for the optics, 41 empty bands): 31 s on 4 vCPUs (AMD EPYC).", "Together these used 9.7 vCPU-minutes."]}}